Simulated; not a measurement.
{"formula": "Zr2V2SnSi", "space_group": "P4mm", "property": "plasma frequency and Fermi velocity", "method": {"name": "r²SCAN", "program": "The DFT code and BoltzTraP2 26.3.1", "known_error": "In our tests on 28 metals, its plasma frequencies missed the measured ones by 13% in the median and were mostly too high, most of all in the magnets Fe and FeSn, at 1.7 and 2.6 times the measured."}, "notes": ["BoltzTraP2 interpolated the bands from 255 irreducible k-points. The sums over the Fermi surface are at 300 K, without spin–orbit coupling. The plasma frequency is Drude's, unscreened. All electrons are taken to have one mean free path λ, which isn't calculated. Correlations that make electrons heavier are left out.", "These are the figures of the magnetic order that is given, and can change much with that order."], "caution": "The crystal's structure or ground state is in some doubt; see the notes after the results.", "values": {"plasma_frequency_eV": 2.89, "rms_fermi_velocity_1e5_m_per_s": 3.56, "resistivity_times_mean_free_path_1e-16_ohm_m2": 21.7, "lowest_plasma_frequency_eV": 1.86, "highest_plasma_frequency_eV": 3.29, "resistivity_times_mean_free_path_along_best_axis_1e-16_ohm_m2": 17.1, "resistivity_times_mean_free_path_along_worst_axis_1e-16_ohm_m2": 46.4}, "structure": {"cell": {"a": 3.793, "c": 7.563}, "sites": [["Zr", "1a", 0, 0, 0], ["Zr", "1b", 0.5, 0.5, 0.2665], ["V", "2c", 0.5, 0, 0.6657], ["Sn", "1a", 0, 0, 0.4015], ["Si", "1b", 0.5, 0.5, 0.898]], "relaxed_in": "r²SCAN", "starting_structure": "a calculated one from the Open Quantum Materials Database"}, "ground_state": {"method": "r²SCAN", "program": "dft", "energy_above_hull_meV_per_atom": 70, "magnetic_order": "antiferromagnetic"}, "notes_on_the_results": {"notes": ["The plasma frequency is 3.29 eV in the ab plane and 1.86 along c, with a root mean square of 2.89. On their own k-mesh, these sums have 0.46 states per eV and atom at the Fermi level.", "The resistivity times λ is 17.1 × 10⁻¹⁶ Ω m² in the ab plane and 46.4 along c, with a harmonic mean of 21.7.", "The remaining notes are on the crystal's structure and ground state.", "Only some starts reach its moments, and DFT often gives such a metal moments that the real one lacks, so this one's may not be real."]}, "run_times": {"this_property": ["r²SCAN single point with band energies, 5 runs (12 atoms, 392 k-points, spin-polarised): from 22 s (bands at 45 k-points) to 62 s (bands at 320 k-points) on 16 vCPUs (AMD EPYC), summing to 3.6 min.", "BoltzTraP2, band interpolation and Boltzmann transport, 3 runs (12 atoms, 16 bands): from 4 s (45 irreducible k-points) to 4 s (255 irreducible k-points) on 4 vCPUs (Intel Xeon), summing to 12 s.", "Together these used 59 vCPU-minutes."]}}